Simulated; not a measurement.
{"formula": "Ru2TiSi", "space_group": "Fm-3m", "property": "relaxed structure and ground state", "method": {"name": "optB88-vdW", "program": "VASP 6.6.1", "in_general": "The crystal is relaxed with density functional theory in VASP, a plane-wave PAW code, using optB88-vdW, a nonlocal van der Waals functional, with spin. DFT starts from a learned potential's guess (PET-MAD or PET-OMat) where that lies near the starting structure, and from the starting structure too where the guess goes far. A few collinear magnetic orders are tried wherever a moment survives, and the relaxation keeps the starting symmetry unless such an order lowers it. All this is at 0 K, for perfectly ordered crystals, without zero-point energy, spin–orbit coupling or a Hubbard U. VASP gives the energies, forces and stresses, and our own optimiser moves the atoms and the cell, with the stress corrected for the finite cutoff."}, "structure": {"cell": {"a": 6}, "sites": [["Ru", "8c", 0.25, 0.25, 0.25], ["Ti", "4a", 0, 0, 0], ["Si", "4b", 0.5, 0.5, 0.5]], "relaxed_in": "optB88-vdW", "starting_structure": "a calculated one from the Materials Cloud three-dimensional crystals database, as copied in the data set Massive Atomic Diversity", "before_relaxation": {"space_group": "Fm-3m", "cell": {"a": 5.933}, "sites": [["Ru", "8c", 0.25, 0.25, 0.25], ["Ti", "4a", 0, 0, 0], ["Si", "4b", 0.5, 0.5, 0.5]]}}, "values": {"volume_Å3_per_atom": 13.5, "density_g_per_cm3": 8.55, "formation_energy_eV_per_atom": -0.826, "band_gap_eV": 0.0, "magnetic_order": "none"}, "notes_on_the_results": {"notes": ["Relaxed Ru₂TiSi: space group Fm-3m, 4 atoms in the primitive cell, 13.50 Å³ per atom, 8.55 g/cm³", "Neighbours: Ru has 4 Ti at 2.60 Å, 4 Si at 2.60 Å and 6 Ru at 3.00 Å. Ti has 8 Ru at 2.60 Å and 6 Si at 3.00 Å. Si has 8 Ru at 2.60 Å and 6 Ti at 3.00 Å.", "Formation energy: −0.826 eV per atom, from hcp Ru (space group P6_3/mmc), hcp Ti (space group P6_3/mmc) and Si (space group Fd-3m).", "Magnetism: no moments. No lower state came from starting with parallel spins.", "Band gap (optB88-vdW): none, as the valence and conduction bands overlap, by at least 0.04 eV. The density of states at the Fermi level, averaged over about 0.1 eV, is under 0.02 per eV per atom."]}, "run_times": {"this_calculation": ["The learned potential PET-MAD, first guess at the structure, which DFT may not use (4 atoms): 12 s on 4 vCPUs (Intel Xeon).", "VASP, optB88-vdW single point, 3 runs (4 atoms, light settings): from 15 s (432 k-points) to 30 s (432 k-points, spin-polarised) on 16 vCPUs (AMD EPYC), summing to 67 s.", "The learned potential PET-OMat, finite-difference Hessian to precondition DFT's relaxation, 3 runs (4 atoms): 12 to 13 s each on 4 vCPUs (AMD EPYC), summing to 37 s.", "VASP, optB88-vdW relaxation, 3 runs (4 atoms, 3 steps): from 46 s (6×6×6 k-mesh) to 1.7 min (2,000 k-points) on 16 vCPUs, summing to 3.5 min.", "VASP, optB88-vdW single point with band energies (4 atoms, 9×9×9 k-mesh, bands at 328 k-points): 82 s on 16 vCPUs (AMD EPYC).", "Together these used 99 vCPU-minutes."]}}